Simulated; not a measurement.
{"formula": "Rh4Zn", "space_group": "I4/m", "property": "optical response and colour of a metal", "method": {"name": "r²SCAN", "program": "dft", "known_error": "In our tests on 21 metals, its reflectance near 633 nm missed the measured one by 4 percentage points in the median, but by 19 to 28 in copper, TiN and AuAl₂, and in an earlier test by 38 in VN."}, "notes": ["The spectrum is that of independent particles, without local fields or spin–orbit coupling. The free electrons' damping isn't calculated, but taken as 0.1 eV. The transitions between bands are smeared by 0.1 eV, and their lifetimes, which would smooth peaks and dips, are left out.", "A reflectance is a flat surface's at normal incidence, and the colour is that of its mirror reflection in daylight. They and ε are means over polarisations. The film is free-standing and has that mean ε, and the sunlight is AM1.5G. The sphere is far smaller than the wavelength, and a value for a range is a mean over photon energy.", "The lowest plasmon is taken as the first energy at which ε₁ rises through zero with an ε₂ under 2, or under 5 if that zero is sharp. The strongest peak of energy loss can lie far higher. Over 8 eV ε₁ often grazes zero, so the plasmon can be many eV wide, and another zero could have counted. Its energy hasn't been tested against measurement."], "values": {"unscreened_plasma_energy_of_free_electrons_eV": 3.39, "least_unscreened_plasma_energy_over_polarisations_eV": 3.32, "polarisation_of_plasmon_and_onset": "none, as they are those of the mean ε", "lowest_plasmon_eV": 22.61, "interband_onset_eV": null, "reflectance_percent": {"450 nm": 73, "550 nm": 76, "633 nm": 77, "650 nm": 77}, "permittivity_at_633_nm": {"ε1": -27, "ε2": 38}, "interband_ε2": {"0.5 eV": 185, "0.75 eV": 113, "1 eV": 101, "1.25 eV": 87, "1.5 eV": 66, "2 eV": 36, "3 eV": 15, "5 eV": 5.5}, "plasmonic_quality_−ε1/ε2_at_633_nm": 0.7, "colour_CIELAB": {"L*": 90, "a*": 0, "b*": 2, "C*": 2}, "sunlight_absorbed_by_an_opaque_piece_percent": 24, "daylight_through_a_10_nm_film_percent": 11, "width_of_hyperbolic_range_eV": 0.0, "absorption_of_a_small_sphere_in_water_um2_per_um3": {"400 to 700 nm": 8.2, "700 to 1350 nm": 1.8}, "mean_interband_ε2_from_800_to_2500_nm": 104}, "structure": {"cell": {"a": 5.992, "c": 3.8}, "sites": [["Rh", "8h", 0.1975, 0.3978, 0], ["Zn", "2a", 0, 0, 0]], "relaxed_in": "r²SCAN", "starting_structure": "a calculated one from the Alexandria database"}, "ground_state": {"method": "r²SCAN", "program": "dft", "energy_above_hull_meV_per_atom": 29, "magnetic_order": "none"}, "notes_on_the_results": {"notes": ["The free electrons' plasma energy is 3.39 eV (3.3 across c and 3.5 along c). The mean ε₁ first rises through zero at 0.21 eV, but with an ε₂ of 317 that is too damped to count as a plasmon. The lowest zero that is sharp, or has little loss, is the plasmon at 22.61 eV.", "The mean ε₂ of the transitions between bands is already over 1 at 0.3 eV, the lowest energy that is looked at, so no onset is given. A clear window, in which it stays under 1 just above the plasmon, is looked for only where the plasmon lies under 5 eV.", "At 633 nm, depending on the polarisation, it reflects 75% across c and 79% along c, a contrast of 4 points.", "The absorption of a small sphere of it in water has no strong, clear peak between 0.5 and 5 eV, but rises to 91 μm² per μm³ by 5 eV. The sphere's plasmon needs ε₁ near −3.5 and a small ε₂.", "From 0.73 eV to 0.90 eV, ε₁ is negative for one polarisation and positive for another, and that is the widest of several such stretches. But to count as hyperbolic it has to be larger in size than ε₂ in both, and no such range is 0.05 eV wide. Within that stretch it comes nearest at 0.80 eV, where ε is 3.7 + 109i across c and −13 + 110i along c."]}, "run_times": {"this_property": ["r²SCAN single point with independent-particle optics (5 atoms, 864 k-points, 432-point k-mesh for the optics, 84 bands, k·p interpolation between the k-points): 63 s on 4 vCPUs (AMD EPYC)."]}}